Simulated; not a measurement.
{"formula": "RbNa2PuI6", "space_group": "R3", "property": "magnetic ordering temperature, exchange couplings and magnons", "method": {"name": "r²SCAN+U (U = 1 eV on Pu) fit to collinear orders' energies, with a classical Monte Carlo", "program": "The DFT code and UppASD 6.0.2", "known_error": "Our tests had too few crystals with such spins to give its error."}, "notes": ["These values belong to the calculated collinear order, which may well not be the real one, and another order would have others.", "The couplings are from the energies of collinear orders, with the relaxed crystal held. 10 runs were made, in cells of up to 40 atoms. The k-meshes have 8 to 18 points. The order's distortion, which is averaged out of the structure, is left out of these runs too. It lowers the calculated order, so the model can understate that order's stability and its ordering temperature.", "The remaining notes are on the crystal's structure and ground state.", "With spin–orbit coupling a gap in r²SCAN+U is usually too narrow, so it needn't be nearer the real one than the gap without.", "r²SCAN+U can choose the wrong magnetic order, or give one to a crystal that really has none."], "caution": "Some of these results are doubtful; see the notes after them.", "values": {"curie_temperature_K": null}, "structure": {"cell": {"a": 8.208, "c": 22.624}, "sites": [["Rb", "3a", 0, 0, 0], ["Na", "3a", 0, 0, 0.1924], ["Na", "3a", 0, 0, 0.707], ["Pu", "3a", 0, 0, 0.5189], ["I", "9b", 0.0101, 0.3397, 0.1126], ["I", "9b", 0.0746, 0.7275, 0.2733]], "relaxed_in": "r²SCAN+U (U = 1 eV on Pu)", "starting_structure": "a calculated one from the Alexandria database"}, "ground_state": {"method": "r²SCAN+U", "program": "dft", "energy_above_hull_meV_per_atom": 26, "magnetic_order": "ferromagnetic", "kind_of_order_is_decided_in_this_method": false}, "notes_on_the_results": {"notes": ["The fit is too poor for any of the figures below to be given as a value. Such a misfit comes from couplings of more than two spins, from orbitals that are filled differently in different orders, or from longer couplings than could be fitted.", "They are fitted to E = −Σ J e·e over pairs of unit vectors, so a positive J favours parallel spins. There are 2 couplings, out to 8.9 Å, which take in those of longer bonds. The fit misses the energies by 0.00 meV per spin, where those energies span 0.03 meV per spin. The spins are Pu 5.0 μB, by the orders' net moments. Spin–orbit coupling is left out, and the functional describes the f moments of Pu badly, so what follows may be far from the truth.", "No coupling reaches 0.01 meV, so its spins are as good as free, and there are no values.", "The remaining notes are on the crystal's structure and ground state.", "The ground state's moments on plutonium are the spins alone, without the orbital moments that spin–orbit coupling brings. The real moments on plutonium, and their order, may be quite different, or they may vanish.", "The magnetic order is undecided, since the lowest states are too close to rank with confidence. The spins lie 8.2 Å or more apart and hardly couple, so they would be paramagnetic at all but the lowest temperatures.", "The gap depends on the order: in r²SCAN+U and on the same k-points, another state, with opposed spins and no net moment, has a gap that is 0.08 eV wider.", "An order of the f orbitals shifts atoms by up to 0.03 Å, which is averaged out in the structure that is given."]}, "run_times": {"this_property": ["r²SCAN+U single point, 8 runs (spin-polarised): from 93 s (20 atoms, 12 k-points) to 10 min (40 atoms, 8 k-points) on 16 vCPUs (Intel Xeon), summing to 33 min.", "r²SCAN+U single point, 2 runs (20 atoms, 16 k-points, spin-polarised): 4.5 to 15 min each on 4 vCPUs (Intel Xeon).", "Together these used 10 vCPU-hours."]}}